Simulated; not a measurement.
{"formula": "MnPt7", "space_group": "Fm-3m", "property": "relaxed structure and formation energy", "method": {"name": "r²SCAN", "program": "our DFT code", "known_error": "On magnetic metals in our tests, it missed measured formation enthalpies by 0.08 eV per atom and volumes by 2% on average. Its competing phases and elements may have used one too. Put on one zero, their energies agreed within 0.13 meV per atom in nine of ten, but about one magnetic run in fifty ended in another state."}, "notes": ["A learned potential took the relaxation's first steps, and DFT finished it. No distortion of lower symmetry was looked for, except any that an order of spins or orbitals brings, so the crystal may be unstable against one.", "The values with spin–orbit coupling rest on a further run, with no atom moved and the spins started along c. All the others leave it out. In our tests on six compounds, our DFT code and VASP differed by 0.01 eV per atom on average in the coupling's effect on the formation energy.", "The hull is built from a list of measured and predicted phases of these elements, in the same method. Most of those were relaxed by a learned potential and then loosely by DFT, which in a few left the potential's cell as it was.", "In our tests the cohesive energies of 22 transition metals missed by 0.4 eV per atom on average, and a compound carries its elements' errors in proportion.", "The states at the Fermi level are averaged over about 0.1 eV.", "A label such as Pt1 counts that element's sites, in the structure's order.", "The formation energy is relative to antiferromagnetic δ-Mn (lower in r²SCAN than its usual form) and fcc Pt.", "Our list of phases has no other structure of this formula, so none was compared.", "r²SCAN can give a metal moments that are too large, or that the real one lacks, and can choose the wrong order."], "values": {"formation_energy_eV_per_atom": -0.272, "energy_above_hull_meV_per_atom": 0, "cohesive_energy_eV_per_atom": 5.65, "band_gap_eV": 0.0, "states_at_fermi_level_per_eV_per_atom": 1.15, "unenhanced_sommerfeld_coefficient_mJ_per_K2_per_mol_of_atoms": 2.7, "density_g_per_cm3": 19.44, "volume_Å3_per_atom": 15.17, "magnetic_order": "antiferromagnetic", "kind_of_order_is_decided_in_this_method": true, "net_moment_μB_per_formula_unit": 0.0, "formation_energy_with_spin_orbit_eV_per_atom": -0.26, "band_gap_with_spin_orbit_eV": 0.0, "states_at_fermi_level_with_spin_orbit_per_eV_per_atom": 1.06, "dimensions_of_bonding": 3, "is_polar": false, "nearest_neighbours_Å": {"Mn–Pt": 2.78, "Pt–Pt": 2.78}, "neighbours": {"Mn": "12 Pt at 2.78 Å [cuboctahedron]", "Pt1": "12 Pt at 2.78 Å [cuboctahedron]", "Pt2": "2 Mn at 2.78 Å and 10 Pt at 2.78 Å [cuboctahedron]"}, "lowest_mixture_of_other_formulas": [{"formula": "MnPt8", "space_group": "I4/mmm", "share_of_atoms": 0.75, "formation_energy_eV_per_atom": -0.241, "structure_is_by_analogy": true}, {"formula": "MnPt5", "space_group": "Cmmm", "share_of_atoms": 0.25, "formation_energy_eV_per_atom": -0.357, "structure_is_from": "Alexandria"}], "energy_above_that_mixture_meV_per_atom": -2}, "structure": {"cell": {"a": 7.859}, "sites": [["Mn", "4a", 0, 0, 0], ["Pt", "4b", 0.5, 0.5, 0.5], ["Pt", "24d", 0, 0.25, 0.25]], "relaxed_in": "r²SCAN", "before_relaxation": {"source": "a calculated one from the Open Quantum Materials Database", "space_group": "Fm-3m", "cell": {"a": 7.919}, "sites": [["Mn", "4a", 0, 0, 0], ["Pt", "4b", 0.5, 0.5, 0.5], ["Pt", "24d", 0, 0.25, 0.25]]}}, "notes_on_the_results": {"notes": ["The relaxed crystal is itself among the listed phases, one from OQMD."]}, "run_times": {"relaxation_and_ground_state": ["The learned potential PET-OMat, first guess at the structure, which DFT may not use (8 atoms): 10 s on 4 vCPUs (AMD EPYC).", "Our DFT code, r²SCAN single point, 9 runs (spin-polarised): from 4 s (8 atoms, 4×4×4 k-mesh) to 85 s (16 atoms, 256 k-points, light settings) on 4 vCPUs, summing to 4.1 min.", "Our DFT code, r²SCAN relaxation (8 atoms, 7×7×7 k-mesh, spin-polarised, 4 steps): 18 s on 4 vCPUs (Intel Xeon Platinum 8488C).", "Our DFT code, r²SCAN relaxation (16 atoms, 392 k-points, spin-polarised, 5 steps): 17 s on 16 vCPUs (AMD EPYC).", "Our DFT code, r²SCAN single point (8 atoms, 7×7×7 k-mesh, spin-polarised, light settings): 11 s on 4 vCPUs (AMD EPYC 9R45).", "Our DFT code, r²SCAN single point with band energies (16 atoms, 392 k-points, bands at 100 k-points, spin-polarised): 4 s on one H100 GPU.", "Our DFT code, r²SCAN single point with density of states (16 atoms, 72 k-points, 576-point k-mesh for the density of states, spin-polarised): 96 s on 4 vCPUs (Intel Xeon Platinum 8488C).", "Our DFT code, r²SCAN+SOC single point with density of states (16 atoms, 72 k-points, 576-point k-mesh for the density of states): 19 s on one H100 GPU.", "Together these used 30 vCPU-minutes and 23 s of an H100."]}}